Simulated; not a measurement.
{"material": "amorphous SiO₂/largely crystalline HfO₂ with an oxide layer of 75% Ti and 25% Mg", "family": "dipole layers between amorphous silica and largely crystalline hafnia", "design": {"dopant": "Mg", "codopant": "Ti", "share": 75}, "added_cations_1e14_per_cm2": {"Mg": 1.81, "Ti": 5.44}, "method": "Learned potentials made this structure. NEP89 quenched the two films, and PET-MAD relaxed them, and then, with every mass set to 25 u, melted the middle of the stack at 5000 K, held it at 3200 K for 4.5 ps, cooled it to 1400 K in 9 ps and then to 100 K, and relaxed it. r²SCAN at 500 eV (PAW, Γ point, dipole correction) then relaxed it for up to 12 steps, towards 0.12 eV/Å. Atoms tagged 0 stayed where the potentials put them, and those tagged 2 moved as one body. The undoped stacks' and crystalline oxides' values were calculated beforehand in the DFT code, with the same PAW files. A threshold shift is the vacuum step of a blank, which is the same stack with a layer of HfO₂, less this stack's.", "check_against_measurements": "This method missed its check: for six elements, differences between mean shifts were 0.32 V off, where 0.25 was allowed and predicting no change gives 0.44. That supports a large change's direction, and not its size. The other quantities are unchecked. Measured with Ti alone, in other stacks: about +0.25 V for 1 nm of its oxide (Maeng et al., Applied Physics Letters 96, 082905, 2010).", "limits": "There is no silicon channel, gate metal or fixed charge, and the layer was put at the interface by hand. The potentials have no explicit long-range electrostatics. PET-MAD's energies favour large dipoles more than r²SCAN's do, so it probably exaggerates differences between layers. The slab's free faces can set its gap. The melt's height is fixed by an assumed volume for each oxide, which the added thickness mostly repeats.", "note": "This is one small glass. Its step scatters from glass to glass by 0.6 to 1.2 V, depending on the layer, so only the mean of many is a prediction. A state's shares are as the DFT code divides it among the atoms, and another division would give other shares.", "zero_of_the_shifts": "The blank only adds HfO₂ to HfO₂, which should shift nothing, yet its vacuum step lies 0.26 ± 0.05 V from that of the stack with no layer, for an unknown cause. So the zero of these shifts is unsure by about that much, and those from the blank were mostly more negative than the measured ones. This layer's mean shift is negative from the blank and positive from the stack with no layer, so the calculation doesn't show which way it moves a threshold.", "threshold_shift_of_all_cells_V": {"mean": -0.209, "standard_error": 0.064, "cells": 125, "mean_from_the_stack_with_no_layer": 0.057}, "r2SCAN": {"vacuum_step_hafnia_less_silica_eV": -1.405, "slab_gap_eV": 3.219, "highest_filled_state_shares": {"O": 0.95, "Si": 0.0, "Hf": 0.05, "Ti": 0.0, "Mg": 0.0}, "lowest_empty_state_shares": {"O": 0.19, "Si": 0.0, "Hf": 0.03, "Ti": 0.78, "Mg": 0.0}, "threshold_shift_V": -0.5, "largest_force_left_eV_per_angstrom": 0.085, "dopants": {"Mg": {"effective_coordination_number": 4.81, "oxygen_bond_angstrom": 2.064, "share_of_its_oxygens_on_Si": 0.1, "share_of_its_oxygens_on_Hf": 0.9}, "Ti": {"effective_coordination_number": 4.57, "oxygen_bond_angstrom": 1.9, "share_of_its_oxygens_on_Si": 0.21, "share_of_its_oxygens_on_Hf": 0.67}}, "Si_O_Si_bridges": 44, "oxygens_on_one_Si": 8, "O_O_bonds": 0}, "structure_from_the_learned_potentials": {"cell_angstrom": [10.5, 10.5, 29.0], "elements": "O O O O O Si O Si O O O O Si O Si O Si O Si O O O O Si O Si Si Si O Si O O O Si O Si Si O Si Si O O Si O O Si O Si O O O O O O O Si Si O O O O Si O O O O O O Si O O Si O Hf O O O O Hf Hf O O Hf O O Hf O O Hf O Hf O O O O O Hf O Hf O O O O O O O Hf O O O Hf Hf Hf O O Hf O Hf Hf O O O Hf Hf Hf O O O O O O Hf Hf Hf O O Hf O O O O O O Hf Ti Ti O O O O O Mg O Ti O O Ti Ti O O Mg O O Ti O O", "tags": "0001011101010110011000000001011011100000001011011100110001011111101111011222212112112211212122221211222212212112211212122211112221121112111112121111111111111111111111", "positions_angstrom": [[1.98, 3.914, 8.088], [7.871, 2.614, 8.205], [5.545, 5.747, 6.71], [4.925, 7.548, 10.21], [4.013, 0.08, 6.129], [2.488, 1.43, 14.539], [3.256, 5.264, 10.603], [9.609, 5.154, 11.217], [9.98, 6.447, 5.328], [9.007, 1.764, 13.094], [4.756, 4.007, 8.477], [4.621, 0.85, 11.402], [0.583, 4.335, 8.817], [6.499, 9.618, 10.346], [3.98, 8.229, 11.335], [0.914, 9.46, 9.067], [7.845, 2.907, 6.59], [0.966, 0.978, 14.933], [2.183, 10.281, 9.637], [8.814, 4.104, 6.069], [8.344, 1.584, 5.755], [6.611, 7.559, 8.387], [1.002, 4.284, 5.674], [5.262, 9.753, 6.746], [1.362, 9.98, 6.553], [8.335, 0.04, 6.277], [10.143, 5.045, 6.168], [8.505, 0.682, 11.979], [5.351, 8.254, 6.122], [5.921, 4.676, 12.385], [9.231, 9.747, 12.032], [2.798, 0.661, 8.381], [9.585, 4.283, 12.621], [5.771, 10.267, 11.669], [2.726, 1.9, 12.997], [9.176, 7.733, 5.966], [5.084, 4.227, 6.908], [10.095, 8.07, 7.263], [2.203, 3.553, 6.5], [0.196, 9.522, 7.618], [6.27, 3.27, 6.34], [4.989, 9.603, 8.332], [3.195, 1.611, 11.488], [9.394, 0.018, 7.532], [8.555, 1.526, 10.556], [4.313, 4.143, 10.024], [2.123, 1.965, 6.194], [3.097, 5.547, 12.21], [6.96, 0.437, 12.486], [5.722, 4.406, 10.806], [6.756, 10.362, 6.617], [8.835, 9.25, 5.348], [3.267, 7.166, 12.266], [4.948, 9.049, 12.369], [10.26, 2.956, 8.99], [2.582, 0.539, 6.782], [6.294, 7.138, 6.839], [3.04, 9.158, 10.422], [7.734, 7.048, 6.158], [6.407, 6.094, 13.005], [8.512, 4.257, 10.329], [8.519, 3.284, 13.342], [6.944, 3.526, 12.928], [1.831, 5.423, 13.189], [1.927, 0.861, 10.805], [10.331, 5.324, 7.77], [3.514, 2.852, 10.534], [0.49, 5.039, 10.3], [8.749, 2.808, 9.562], [4.345, 4.734, 12.962], [3.7, 4.014, 6.091], [5.793, 8.582, 9.316], [1.801, 9.931, 19.774], [1.81, 7.317, 22.145], [5.307, 0.634, 23.672], [0.059, 0.947, 21.846], [5.306, 3.441, 23.61], [0.032, 2.007, 18.114], [8.81, 2.067, 22.14], [3.516, 9.0, 16.008], [1.883, 7.406, 19.944], [1.807, 0.634, 23.667], [3.359, 3.523, 19.476], [9.007, 10.058, 19.568], [5.311, 8.694, 23.618], [5.31, 7.318, 22.149], [6.636, 7.578, 15.308], [3.38, 10.189, 17.707], [3.56, 9.982, 23.244], [5.378, 7.751, 19.997], [0.061, 9.984, 23.242], [8.631, 3.625, 14.926], [3.559, 0.948, 21.852], [8.81, 5.882, 23.67], [5.305, 5.88, 23.672], [7.063, 8.726, 21.667], [0.159, 8.789, 19.481], [0.059, 6.2, 21.85], [10.472, 9.921, 15.669], [5.063, 10.21, 19.614], [1.808, 5.88, 23.665], [3.559, 6.201, 21.85], [1.806, 3.441, 23.605], [7.059, 6.202, 21.857], [5.668, 9.848, 16.431], [3.553, 3.47, 21.655], [0.057, 4.73, 23.234], [5.318, 2.718, 19.793], [0.059, 8.721, 21.664], [8.797, 2.205, 20.067], [0.021, 3.376, 19.566], [3.555, 4.731, 23.236], [5.308, 2.066, 22.143], [1.546, 8.566, 15.621], [3.294, 7.679, 17.72], [7.06, 9.984, 23.248], [7.04, 0.494, 18.535], [1.808, 2.066, 22.136], [6.944, 9.165, 19.625], [1.812, 8.692, 23.614], [8.808, 3.442, 23.608], [0.054, 3.472, 21.651], [1.861, 6.274, 17.924], [5.122, 0.829, 17.884], [8.507, 6.371, 18.427], [8.958, 8.905, 14.713], [7.057, 3.475, 21.657], [7.059, 0.952, 21.858], [8.811, 8.693, 23.622], [7.991, 2.723, 17.76], [3.434, 0.174, 14.912], [7.057, 4.732, 23.241], [7.245, 3.477, 19.52], [3.518, 8.808, 19.486], [8.676, 7.606, 20.061], [8.814, 0.635, 23.669], [7.265, 4.04, 16.458], [3.614, 4.785, 17.821], [10.465, 7.13, 18.166], [7.523, 8.212, 17.794], [1.836, 2.285, 20.035], [3.568, 8.724, 21.662], [1.536, 4.692, 19.195], [8.81, 7.32, 22.15], [4.092, 3.581, 16.478], [7.345, 9.066, 16.149], [3.888, 7.314, 14.89], [1.354, 5.775, 16.033], [0.861, 8.347, 13.122], [5.614, 2.558, 16.689], [3.434, 2.226, 17.943], [10.065, 5.029, 15.364], [0.249, 9.99, 17.675], [9.636, 8.099, 12.93], [5.479, 4.867, 15.627], [6.794, 5.022, 18.291], [8.956, 0.857, 18.209], [5.466, 6.454, 14.601], [8.595, 0.085, 16.501], [2.916, 2.805, 15.362], [1.748, 0.86, 18.395], [9.33, 6.698, 11.63], [8.714, 5.473, 16.652], [1.372, 6.903, 14.334], [10.128, 6.593, 14.242], [9.013, 4.765, 19.578]]}, "structure_after_r2SCAN": {"cell_angstrom": [10.5, 10.5, 29.0], "elements": "O O O O O Si O Si O O O O Si O Si O Si O Si O O O O Si O Si Si Si O Si O O O Si O Si Si O Si Si O O Si O O Si O Si O O O O O O O Si Si O O O O Si O O O O O O Si O O Si O Hf O O O O Hf Hf O O Hf O O Hf O O Hf O Hf O O O O O Hf O Hf O O O O O O O Hf O O O Hf Hf Hf O O Hf O Hf Hf O O O Hf Hf Hf O O O O O O Hf Hf Hf O O Hf O O O O O O Hf Ti Ti O O O O O Mg O Ti O O Ti Ti O O Mg O O Ti O O", "tags": "0001011101010110011000000001011011100000001011011100110001011111101111011222212112112211212122221211222212212112211212122211112221121112111112121111111111111111111111", "positions_angstrom": [[1.98, 3.914, 8.088], [7.871, 2.614, 8.205], [5.545, 5.747, 6.71], [4.984, 7.6, 10.274], [4.013, 0.08, 6.129], [2.929, 1.7, 14.426], [3.472, 5.334, 10.66], [9.698, 5.247, 11.128], [9.98, 6.447, 5.328], [9.165, 1.768, 13.026], [4.756, 4.007, 8.477], [4.718, 0.958, 11.18], [0.583, 4.335, 8.817], [6.566, 9.651, 10.308], [4.013, 8.287, 11.368], [0.914, 9.46, 9.067], [7.845, 2.907, 6.59], [1.427, 1.258, 14.875], [2.194, 10.262, 9.637], [8.814, 4.104, 6.069], [8.344, 1.584, 5.755], [6.611, 7.559, 8.387], [1.002, 4.284, 5.674], [5.262, 9.753, 6.746], [1.362, 9.98, 6.553], [8.335, 0.04, 6.277], [10.143, 5.045, 6.168], [8.552, 0.741, 11.916], [5.351, 8.254, 6.122], [6.109, 4.648, 12.324], [9.29, 9.82, 11.866], [2.798, 0.661, 8.381], [9.773, 4.325, 12.484], [5.828, 10.37, 11.583], [2.972, 2.098, 12.86], [9.176, 7.733, 5.966], [5.084, 4.227, 6.908], [10.095, 8.07, 7.263], [2.203, 3.553, 6.5], [0.196, 9.522, 7.618], [6.27, 3.27, 6.34], [4.989, 9.603, 8.332], [3.268, 1.666, 11.353], [9.394, 0.018, 7.532], [8.512, 1.634, 10.542], [4.375, 4.121, 10.022], [2.123, 1.965, 6.194], [3.308, 5.541, 12.267], [7.012, 0.502, 12.447], [5.806, 4.158, 10.814], [6.756, 10.362, 6.617], [8.835, 9.25, 5.348], [3.396, 7.196, 12.384], [4.946, 9.219, 12.33], [10.26, 2.956, 8.99], [2.582, 0.539, 6.782], [6.294, 7.138, 6.839], [3.021, 9.103, 10.409], [7.734, 7.048, 6.158], [6.642, 6.135, 12.695], [8.559, 4.374, 10.259], [8.77, 3.314, 13.26], [7.176, 3.584, 12.963], [1.997, 5.399, 13.175], [1.983, 0.83, 10.829], [10.331, 5.324, 7.77], [3.4, 2.906, 10.374], [0.585, 5.086, 10.256], [8.741, 2.886, 9.542], [4.577, 4.764, 12.981], [3.7, 4.014, 6.091], [5.823, 8.602, 9.318], [2.379, 10.132, 19.556], [2.395, 7.517, 21.898], [5.893, 0.834, 23.426], [0.645, 1.148, 21.599], [5.892, 3.641, 23.364], [0.58, 2.188, 17.885], [9.396, 2.267, 21.893], [4.049, 9.246, 15.766], [2.463, 7.593, 19.7], [2.393, 0.835, 23.421], [3.933, 3.727, 19.227], [9.589, 10.26, 19.328], [5.896, 8.894, 23.372], [5.896, 7.518, 21.902], [7.361, 7.748, 14.99], [3.954, 10.408, 17.483], [4.146, 10.183, 22.997], [5.957, 7.935, 19.744], [0.647, 10.185, 22.995], [9.098, 3.681, 14.797], [4.144, 1.149, 21.606], [9.395, 6.082, 23.423], [5.89, 6.081, 23.426], [7.649, 8.926, 21.421], [0.739, 8.983, 19.239], [0.645, 6.401, 21.604], [11.003, 10.13, 15.485], [5.627, 10.399, 19.378], [2.393, 6.081, 23.419], [4.144, 6.402, 21.603], [2.391, 3.642, 23.358], [7.644, 6.402, 21.61], [6.209, 10.036, 16.165], [4.138, 3.671, 21.408], [0.642, 4.93, 22.988], [5.896, 2.922, 19.546], [0.644, 8.922, 21.418], [9.368, 2.408, 19.829], [0.6, 3.576, 19.324], [4.141, 4.931, 22.99], [5.894, 2.267, 21.897], [2.089, 8.787, 15.222], [3.794, 7.922, 17.45], [7.646, 10.184, 23.002], [7.587, 0.661, 18.311], [2.394, 2.266, 21.89], [7.507, 9.333, 19.379], [2.398, 8.892, 23.367], [9.394, 3.643, 23.362], [0.64, 3.672, 21.405], [2.413, 6.478, 17.656], [5.694, 1.032, 17.646], [9.104, 6.569, 18.156], [9.451, 9.165, 14.535], [7.643, 3.676, 21.411], [7.645, 1.152, 21.612], [9.396, 8.894, 23.375], [8.497, 2.906, 17.571], [3.924, 0.479, 14.756], [7.643, 4.932, 22.994], [7.822, 3.717, 19.307], [4.082, 9.014, 19.24], [9.253, 7.802, 19.808], [9.4, 0.835, 23.423], [7.801, 4.244, 16.278], [4.207, 5.002, 17.586], [11.04, 7.338, 17.925], [8.084, 8.387, 17.538], [2.413, 2.49, 19.788], [4.154, 8.925, 21.416], [2.097, 4.871, 18.896], [9.396, 7.521, 21.903], [4.655, 3.797, 16.247], [7.91, 9.278, 15.905], [4.612, 7.598, 14.752], [1.859, 6.05, 15.784], [1.103, 8.514, 12.773], [6.163, 2.752, 16.432], [4.01, 2.441, 17.704], [10.63, 5.1, 15.032], [0.89, 10.119, 17.431], [9.882, 8.241, 12.752], [6.055, 5.087, 15.436], [7.367, 5.255, 18.08], [9.475, 1.09, 18.025], [6.086, 6.67, 14.413], [9.157, 0.281, 16.329], [3.388, 3.092, 15.178], [2.311, 1.053, 18.163], [9.458, 6.784, 11.547], [9.348, 5.583, 16.433], [1.71, 7.144, 14.069], [10.474, 6.817, 14.1], [9.605, 4.97, 19.328]]}, "run_times": ["melt and quench of 2 cells with the learned potential PET-MAD, 64 runs (166 atoms): 2,293 to 5,733 s each on 4 vCPUs (AMD EPYC, Intel Xeon).", "r²SCAN relaxation, 127 runs (166 atoms): 90 to 1,188 s each on 16 vCPUs (AMD EPYC, Intel Xeon).", "HSE06 single point, 4 runs (166 atoms): 429 to 590 s each on 16 vCPUs (AMD EPYC)."]}